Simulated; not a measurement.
{"series": "Exchange of hydroxide, oxide or water for Cl⁻, and a proton, to give M(IV) with 2 × chloride, at a net charge of +2", "what_changes": "the element M", "about": "These values are gathered from the members' own records, and the series may have further members that aren't given here. A pair of members is compared in the methods that have both. The methods disagree on it if two put it in opposite orders, each by more than any stated margin, and it's otherwise too close to tell if one is within that margin. Signs are counted likewise. A percentage is null where the mean size is within the margin. Agreement between methods doesn't show that they're right.", "quantities": [{"quantity": "log₁₀ K of exchange, with 12 outer waters", "methods_and_checks": ["Single points in def2-TZVPD and SMD water, with any CCSD(T) in a local approximation (DLPNO) and near its basis limit, on B3LYP-D4's structures and vibrations of the lowest forms that a learned potential proposed, at 25 °C. Any CCSD(T) has ωB97M-V's outer waters. All methods share their arrangements, which scatter by about 6 kJ/mol a solute, so small differences between members may be chance. We found too few measured constants of this sort to check it. As a rough guide, this is the check of our binding constants. Against 553 binding constants that were measured, or follow from measured constants, ωB97M-V's values with 12 outer waters were 2.5 powers of ten off on average (50% of their mean size), with a mean error of +1.8.", {"for": ["Ti"], "about": "The local approximation can err more for a metal's oxo ions than for other species. On seven such reactions it was within 0.04 eV of canonical CCSD(T) for four, and off by 1.0, 2.2 and 2.3 powers of ten for the rest, the last being for HMnO₄'s pKa with no outer waters, which it puts at −2.0 against the canonical −4.3 (about 50% off)."}], "members": [{"member": "Ti", "note": "[TiCl(OH)(H₂O)₄]²⁺ + Cl⁻ + H⁺ ⇌ [TiCl₂(H₂O)₄]²⁺ + H₂O.", "ωB97M-V": -13.2, "PBE0-D3(BJ)": -11.5, "r²SCAN-D4": -12.4, "CCSD(T)": -9.5}, {"member": "Zr", "note": "[ZrCl(OH)(H₂O)₆]²⁺ + Cl⁻ + H⁺ ⇌ [ZrCl₂(H₂O)₆]²⁺ + H₂O.", "ωB97M-V": -3.6, "PBE0-D3(BJ)": -3.7, "r²SCAN-D4": -5.1, "CCSD(T)": -1.5}, {"member": "Hf", "note": "[HfCl(OH)(H₂O)₆]²⁺ + Cl⁻ + H⁺ ⇌ [HfCl₂(H₂O)₅]²⁺ + 2 H₂O.", "ωB97M-V": -1.1, "PBE0-D3(BJ)": 1.0, "r²SCAN-D4": -1.7, "CCSD(T)": 1.3}], "agreement": {"margin": 0.5, "all methods": {"on_each_member's_sign": {"agree": 2, "disagree": 1}, "on_each_pair's_order": {"agree": 3, "disagree": 0}}, "PBE0-D3(BJ) against ωB97M-V": {"on_each_member's_sign": {"agree": 2, "disagree": 1}, "on_each_pair's_order": {"agree": 3, "disagree": 0}, "mean_difference": 1.23, "mean_absolute_difference_as_percent_of_the_mean_size": 21.8, "mean_absolute_difference_in_changes_between_members_as_percent_of_their_mean_size": 18.2}, "r²SCAN-D4 against ωB97M-V": {"on_each_member's_sign": {"agree": 3, "disagree": 0}, "on_each_pair's_order": {"agree": 3, "disagree": 0}, "mean_difference": -0.433, "mean_absolute_difference_as_percent_of_the_mean_size": 16.2, "mean_absolute_difference_in_changes_between_members_as_percent_of_their_mean_size": 19.0}, "CCSD(T) against ωB97M-V": {"on_each_member's_sign": {"agree": 2, "disagree": 1}, "on_each_pair's_order": {"agree": 3, "disagree": 0}, "mean_difference": 2.73, "mean_absolute_difference_as_percent_of_the_mean_size": 45.8, "mean_absolute_difference_in_changes_between_members_as_percent_of_their_mean_size": 13.2}}}, {"quantity": "log₁₀ K of exchange, with no outer waters", "methods_and_checks": ["Single points in def2-TZVPD and SMD water, with any CCSD(T) in a local approximation (DLPNO) and near its basis limit, on B3LYP-D4's structures and vibrations of the lowest forms that a learned potential proposed, at 25 °C. Each species' form was chosen by ωB97M-V, allowing for outer waters, and so needn't be its lowest without them, or in another method. We found too few measured constants of this sort to check it. As a rough guide, this is the check of our binding constants. Against 553 binding constants that were measured, or follow from measured constants, ωB97M-V's values with no outer waters were 9.3 powers of ten off on average (185% of their mean size), with a mean error of +9.3.", {"for": ["Ti"], "about": "The local approximation can err more for a metal's oxo ions than for other species. On seven such reactions it was within 0.04 eV of canonical CCSD(T) for four, and off by 1.0, 2.2 and 2.3 powers of ten for the rest, the last being for HMnO₄'s pKa with no outer waters, which it puts at −2.0 against the canonical −4.3 (about 50% off)."}], "members": [{"member": "Ti", "note": "[TiCl(OH)(H₂O)₄]²⁺ + Cl⁻ + H⁺ ⇌ [TiCl₂(H₂O)₄]²⁺ + H₂O.", "ωB97M-V": -7.3, "PBE0-D3(BJ)": -2.7, "r²SCAN-D4": -3.5, "LC-ωPBE-D3(BJ)": -4.8, "CCSD(T)": -2.0}, {"member": "Zr", "note": "[ZrCl(OH)(H₂O)₆]²⁺ + Cl⁻ + H⁺ ⇌ [ZrCl₂(H₂O)₆]²⁺ + H₂O.", "ωB97M-V": -0.2, "PBE0-D3(BJ)": 3.3, "r²SCAN-D4": 1.7, "LC-ωPBE-D3(BJ)": 3.4, "CCSD(T)": 3.6}, {"member": "Hf", "note": "[HfCl(OH)(H₂O)₆]²⁺ + Cl⁻ + H⁺ ⇌ [HfCl₂(H₂O)₅]²⁺ + 2 H₂O.", "ωB97M-V": -0.1, "PBE0-D3(BJ)": 4.4, "r²SCAN-D4": 1.7, "LC-ωPBE-D3(BJ)": 4.6, "CCSD(T)": 4.0}], "agreement": {"margin": 0.5, "all methods": {"on_each_member's_sign": {"agree": 1, "disagree": 0, "too_close_to_tell": 2}, "on_each_pair's_order": {"agree": 2, "disagree": 0, "too_close_to_tell": 1}}, "PBE0-D3(BJ) against ωB97M-V": {"on_each_member's_sign": {"agree": 1, "disagree": 0, "too_close_to_tell": 2}, "on_each_pair's_order": {"agree": 2, "disagree": 0, "too_close_to_tell": 1}, "mean_difference": 4.2, "mean_absolute_difference_as_percent_of_the_mean_size": 165.8, "mean_absolute_difference_in_changes_between_members_as_percent_of_their_mean_size": 15.3}, "r²SCAN-D4 against ωB97M-V": {"on_each_member's_sign": {"agree": 1, "disagree": 0, "too_close_to_tell": 2}, "on_each_pair's_order": {"agree": 2, "disagree": 0, "too_close_to_tell": 1}, "mean_difference": 2.5, "mean_absolute_difference_as_percent_of_the_mean_size": 98.7, "mean_absolute_difference_in_changes_between_members_as_percent_of_their_mean_size": 27.8}, "LC-ωPBE-D3(BJ) against ωB97M-V": {"on_each_member's_sign": {"agree": 1, "disagree": 0, "too_close_to_tell": 2}, "on_each_pair's_order": {"agree": 2, "disagree": 0, "too_close_to_tell": 1}, "mean_difference": 3.6, "mean_absolute_difference_as_percent_of_the_mean_size": 142.1, "mean_absolute_difference_in_changes_between_members_as_percent_of_their_mean_size": 30.6}, "CCSD(T) against ωB97M-V": {"on_each_member's_sign": {"agree": 1, "disagree": 0, "too_close_to_tell": 2}, "on_each_pair's_order": {"agree": 2, "disagree": 0, "too_close_to_tell": 1}, "mean_difference": 4.4, "mean_absolute_difference_as_percent_of_the_mean_size": 173.7, "mean_absolute_difference_in_changes_between_members_as_percent_of_their_mean_size": 20.8}}}, {"quantity": "the product's shortest bond from the centre to that ligand, in Å", "methods_and_checks": ["B3LYP-D4 in C-PCM water, with no outer waters. Each species' form was chosen by ωB97M-V, allowing for outer waters, and so needn't be its lowest without them, or in another method."], "members": [{"member": "Ti", "note": "In [TiCl₂(H₂O)₄]²⁺.", "B3LYP-D4": 2.21}, {"member": "Zr", "note": "In [ZrCl₂(H₂O)₆]²⁺.", "B3LYP-D4": 2.473}, {"member": "Hf", "note": "In [HfCl₂(H₂O)₅]²⁺.", "B3LYP-D4": 2.417}]}]}